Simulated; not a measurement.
{"formula": "HfCu6Al", "space_group": "Pmm2", "property": "plasma frequency and Fermi velocity", "method": {"name": "r²SCAN", "program": "The DFT code and BoltzTraP2 26.3.1", "known_error": "In our tests on 28 metals, its plasma frequencies missed the measured ones by 13% in the median and were mostly too high, most of all in the magnets Fe and FeSn, at 1.7 and 2.6 times the measured."}, "notes": ["BoltzTraP2 interpolated the bands from 784 irreducible k-points. The sums over the Fermi surface are at 300 K, without spin–orbit coupling. The plasma frequency is Drude's, unscreened. All electrons are taken to have one mean free path λ, which isn't calculated. Correlations that make electrons heavier are left out."], "structure": {"cell": {"a": 4.314, "b": 5.238, "c": 4.602}, "sites": [["Hf", "1a", 0, 0, 0], ["Cu", "1b", 0, 0.5, 0.013], ["Cu", "1c", 0.5, 0, 0.6531], ["Cu", "2g", 0, 0.2661, 0.505], ["Cu", "2h", 0.5, 0.2609, 0.1998], ["Al", "1d", 0.5, 0.5, 0.7115]], "relaxed_in": "r²SCAN", "starting_structure": "a calculated one from the Open Quantum Materials Database"}, "values": {"plasma_frequency_eV": 4.06, "rms_fermi_velocity_1e5_m_per_s": 4.7, "resistivity_times_mean_free_path_1e-16_ohm_m2": 15.5, "lowest_plasma_frequency_eV": 3.59, "highest_plasma_frequency_eV": 4.3, "resistivity_times_mean_free_path_along_best_axis_1e-16_ohm_m2": 13.5, "resistivity_times_mean_free_path_along_worst_axis_1e-16_ohm_m2": 19.9}, "ground_state": {"method": "r²SCAN", "program": "dft", "energy_above_hull_meV_per_atom": 84, "magnetic_order": "none"}, "notes_on_the_results": {"notes": ["The plasma frequency is 4.30 eV along b, 4.25 along a and 3.59 along c, with a root mean square of 4.06. On their own k-mesh, these sums have 0.37 states per eV and atom at the Fermi level.", "The resistivity times λ is 13.5 × 10⁻¹⁶ Ω m² along b, 14.5 along a and 19.9 along c, with a harmonic mean of 15.5."]}, "run_times": {"this_property": ["r²SCAN single point with band energies (8 atoms, 420 k-points, bands at 128 k-points): 31 s on 4 vCPUs (Intel Xeon).", "r²SCAN single point with band energies, 4 runs (8 atoms, 420 k-points): from 20 s to 34 s (both of those: bands at 320 k-points) on 16 vCPUs (Intel Xeon), summing to 1.9 min.", "BoltzTraP2, band interpolation and Boltzmann transport, 3 runs (8 atoms): from 4 s (5 bands, 128 irreducible k-points) to 5 s (5 bands, 784 irreducible k-points) on 4 vCPUs (AMD EPYC), summing to 13 s.", "Together these used 33 vCPU-minutes."]}}